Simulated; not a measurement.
{"formula": "KZnAuSe2", "space_group": "Cmme", "property": "band gap", "method": {"name": "HSE06, without phonons or spin–orbit coupling, but for the values that name the coupling", "program": "dft", "known_error": "In our tests on 150 semiconductors to which it gave 1 to 4 eV, HSE06 missed the measured gap by 0.3 eV on average, and was up to about 1 eV too narrow in ionic ones."}, "notes": ["The change that spin–orbit coupling makes to the gap is from HSE06 made self-consistent with it.", "In our tests on 16 gaps under 4 eV, HSE06 with the coupling was 0.2 eV narrower than measured on average, and it can be 1 eV narrower in an ionic crystal."], "values": {"band_gap_eV": 2.14, "gap_type": "direct", "valence_top_at": "Γ", "conduction_bottom_at": "Γ", "least_direct_gap_eV": 2.14, "band_gap_with_spin_orbit_eV": 2.07, "least_direct_gap_with_spin_orbit_eV": 2.07}, "structure": {"cell": {"a": 6.025, "b": 13.279, "c": 6.503}, "sites": [["K", "4g", 0, 0.25, 0.2579], ["Zn", "4a", 0.25, 0, 0], ["Au", "4d", 0, 0, 0.5], ["Se", "8m", 0, 0.1115, 0.7978]], "relaxed_in": "r²SCAN+rVV10", "starting_structure": "a calculated one, made by putting other elements into a structure from the Materials Project or the Crystallography Open Database and relaxing it with the learned potential PET-OMat"}, "ground_state": {"method": "r²SCAN+rVV10", "program": "dft", "energy_above_hull_meV_per_atom": 30, "band_gap_eV": 1.62, "band_gap_with_spin_orbit_eV": 1.55, "magnetic_order": "none"}, "run_times": {"this_property": ["HSE06 single point with band energies (10 atoms, 36 k-points, bands at 1 k-point): 16 s on 16 vCPUs (Intel Xeon).", "HSE06 single point (10 atoms, 3×3×3 k-mesh): 11 s on 16 vCPUs (AMD EPYC).", "HSE06+SOC single point (10 atoms, 3×3×3 k-mesh): 76 s on 16 vCPUs (Intel Xeon).", "Together these used 27 vCPU-minutes."]}}